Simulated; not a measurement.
{"stack_from_the_bottom_up": "Ta(110) | W(110)", "subject": "The electrical resistance and the adhesion of a clean, sharp join of two conductors, as at the floor of a via in a chip's wiring.", "series": ["Sharp joins with Ta(110) (what changes is the other conductor, and with it the match of the lattices)", "Sharp joins with W(110) (what changes is the other conductor, and with it the match of the lattices)"], "method": {"structure": "Plane-wave PAW r²SCAN in our DFT code, at 0 K, with a smooth cutoff centred on 450 eV and no spin–orbit coupling. The slab has 40 atoms and 30 Å², with vacuum beyond it and a dipole correction. Its crystals share one plane lattice, at which each bulk was relaxed along the normal. Each lead's outer planes keep that bulk's spacing, and the upper ones move as one block. The rest was relaxed with 26 k-points in the plane and 0.2 eV of Gaussian smearing, without spin.", "search": "The learned potentials PET-MAD-XS and PET-MAD proposed forms, in 360 relaxations and short anneals. Those varied each crystal's translation and twin, and the number of each lead's atoms at its face (by whole formula units), which come from or go to its bulk. 2 of 2 independent searches ended within 0.01 J/m² of PET-MAD's lowest. r²SCAN relaxed 1 form, and the lowest that kept both leads' crystals whole is given. The faces, their terminations and orientation, and the repeat were chosen, and not searched. The interfaces were kept sharp, so mixing and reaction weren't tried.", "resistance": "Landauer transmission at zero bias between two semi-infinite perfect crystals, from plane-wave PAW DFT in our DFT code, in r²SCAN, PBEsol, LAK (the meta-GGA of Lebeda, Aschebrock and Kümmel) and PBEsol+SOC (with spin–orbit coupling), all on one structure. The junction's potential comes from a slab of 76 atoms, with about 15 Å or more of each crystal, k-points that span 38 Å or more, a Gaussian smearing of 0.1 eV and no search for lower electronic states. Each crystal's potential comes from a bulk run of its own. The plane waves fade out smoothly around 330 eV in r²SCAN, 330 eV in PBEsol, 570 eV in LAK and 330 eV in PBEsol+SOC. The conductance per area, G, is averaged over the electrons' energies at 300 K, with the atoms at rest, and is summed over 164 inequivalent k-points in r²SCAN, on a fixed mesh of 18×18. With G₁ and G₂ the perfect crystals' ballistic conductances, the specific resistance is 1/G − (1/G₁ + 1/G₂)/2, a formula that takes the arriving electrons' directions to be randomised. 1 fΩ m² is 10⁻¹⁵ Ω m².", "adhesion": "The work of adhesion parts two materials. A bare lead is left with a perfect, pure face, for which any atoms come from or go to its bulk. Each half keeps the stack's plane lattice, and was shaken and relaxed by r²SCAN, with no search for reconstructions. The energies are single points with 54 k-points and 0.15 eV of smearing, extrapolated to none, each with a search for lower electronic states, which tries other magnetic orders in r²SCAN only. PBEsol and RPBE use r²SCAN's structures, scaled evenly to their own mean volume of the two leads."}, "checks_and_errors": {"resistance": "This method missed its lab check. On sharp joins of 27 pairs of elemental metals, the main method differed from the resistances measured in cold, mostly sputtered multilayers by a factor of 1.8 on average, with 16 too high, and several off by over threefold. A magnet counted by a quarter of the sum of its two spins' resistances. Without the 4 pairs that mix most in those samples the mean factor was 1.6. Where two pairs' measurements differ by over 75%, it ordered them rightly 83% of the time. Through a layer of h-BN it was many orders of magnitude under the one measurement, whose transferred sheet may not have been in clean contact. We found no usable measurement for a conducting liner, a residue or a compound's join. As a second code, SIESTA with TBtrans repeated 88 of our smaller junctions in PBEsol, on the same structures and by the same formula. Of those, 53 had a liner or residue, and 81 were drawn at random. It gave no result on 2 more. It hadn't finished 2 more. Our DFT code's whole resistance differed from SIESTA's by a median 1.9%, and by at most 17%.", "adhesion": "Works of adhesion missed our lab check, on 12 similar pairs, nearly all with Cu. Clean cells at 0 K differed from the measurements, most of which were made hot, by 99% of their size on average (10 too high).", "our_tests_of_these_stacks": "In 12 stacks, longer leads with refined k-points moved the resistance by under 4%, but by 9% through graphene. In eight, denser k-points moved the work by under 1%. Relaxing 4 Å more of each lead moved the work by up to 3%, and the resistance by up to 4% in six joins and by 5, 9 and 21% through three crystalline films. In 12 joins drawn at random, a search of twice the effort from another seed found a form over 0.01 J/m² lower once, by 0.02 J/m². Another orientation can change both values far more.", "limits": "A real join is often rough, mixed or contaminated. A small repeat has no widely spaced misfit dislocations, and fixes the crystals' orientation and strain."}, "layers_in_r²SCAN": {"lower Ta": {"crystal": "bcc", "surface_cells": 4, "principal_strains_in_the_plane_percent": [-2.1, -2.1], "strain_along_the_normal_percent": 2.2}, "upper W": {"crystal": "bcc", "surface_cells": 4, "principal_strains_in_the_plane_percent": [2.1, 2.1], "strain_along_the_normal_percent": -1.7, "least_angle_between_its_closest_rows_and_those_of_the_crystal_below_deg": 0}, "atoms_added_to_the_lower_and_the_upper_lead's_perfect_face": [0, 0]}, "resistance": {"by_method": {"r²SCAN": {"specific_resistance_fOhm_m2": 1.12, "conductance_per_fOhm_m2": 0.4907, "perfect_crystal's_ballistic_conductance_per_fOhm_m2": {"lower Ta": 1.73, "upper W": 0.794}, "percent_of_channels_reflected": {"lower Ta": 71.6, "upper W": 38.2}, "percent_that_must_reflect_for_want_of_a_channel_at_the_same_wavevector_of_this_cell": {"lower Ta": 57.0, "upper W": 7.0}, "change_in_the_resistance_on_every_other_k_point_percent": 0.8}, "PBEsol": {"specific_resistance_fOhm_m2": 1.03, "conductance_per_fOhm_m2": 0.5333, "perfect_crystal's_ballistic_conductance_per_fOhm_m2": {"lower Ta": 1.79, "upper W": 0.889}, "percent_of_channels_reflected": {"lower Ta": 70.2, "upper W": 40.0}, "percent_that_must_reflect_for_want_of_a_channel_at_the_same_wavevector_of_this_cell": {"lower Ta": 53.0, "upper W": 5.0}, "change_in_the_resistance_on_every_other_k_point_percent": -5.3}, "LAK": {"specific_resistance_fOhm_m2": 1.39, "conductance_per_fOhm_m2": 0.4172, "perfect_crystal's_ballistic_conductance_per_fOhm_m2": {"lower Ta": 1.65, "upper W": 0.712}, "percent_of_channels_reflected": {"lower Ta": 74.6, "upper W": 41.4}, "percent_that_must_reflect_for_want_of_a_channel_at_the_same_wavevector_of_this_cell": {"lower Ta": 60.0, "upper W": 8.0}, "change_in_the_resistance_on_every_other_k_point_percent": 1.2}, "PBEsol+SOC": {"specific_resistance_fOhm_m2": 1.18, "conductance_per_fOhm_m2": 0.4578, "perfect_crystal's_ballistic_conductance_per_fOhm_m2": {"lower Ta": 1.76, "upper W": 0.699}, "percent_of_channels_reflected": {"lower Ta": 73.9, "upper W": 34.5}, "percent_that_must_reflect_for_want_of_a_channel_at_the_same_wavevector_of_this_cell": {"lower Ta": 62.0, "upper W": 4.0}, "change_in_the_resistance_on_every_other_k_point_percent": 0.6}}, "range_across_methods_as_percent_of_their_mean": 30.2, "what_it_adds_to_a_via_of_10_by_10_nm_in_r²SCAN_ohm": 11.2, "specific_resistance_if_the_join_scattered_every_electron_at_random_from_r²SCAN's_leads_fOhm_m2": 0.919}, "adhesion": {"lower Ta | upper W": {"work_of_adhesion_J_m2": {"r²SCAN": 6.51, "PBEsol": 6.59, "RPBE": 5.71}, "work_functions_of_the_parted_faces_in_r²SCAN_eV": {"lower half": 4.92, "upper half": 4.72}}}, "with_copper_for_comparison": {"Ta(110) | Cu(111)": {"specific_resistance_fOhm_m2": {"r²SCAN": 0.887, "PBEsol": 0.807, "LAK": 1.02, "PBEsol+SOC": 0.823}, "work_of_adhesion_J_m2": {"r²SCAN": 3.51, "PBEsol": 3.65, "RPBE": 2.79}}, "Cu(111) | W(110)": {"specific_resistance_fOhm_m2": {"r²SCAN": 3.02, "PBEsol": 2.52, "LAK": 4.1, "PBEsol+SOC": 2.96}, "work_of_adhesion_J_m2": {"r²SCAN": 3.84, "PBEsol": 4.06, "RPBE": 3.1}}}, "bonds_and_charges_in_r²SCAN": {"lower Ta | upper W": {"spacing_of_the_two_first_layers_A": 2.26, "their_ranges_of_heights_A": [0.0, 0.0], "pairs_of_the_two_materials": {"Ta-W": {"shortest_A": 2.78, "within_3.48_A": {"per_nm2": 54.0, "mean_A": 3.0}}}, "atoms_at_the_interface": {"lower Ta": {"Ta": {"atoms": 4, "mean_bader_charge_e": 0.25}}, "upper W": {"W": {"atoms": 4, "mean_bader_charge_e": -0.23}}}}, "the leads' deeper relaxed planes": {"lower Ta": {"Ta": {"atoms": 8, "mean_bader_charge_e": -0.01}}, "upper W": {"W": {"atoms": 8, "mean_bader_charge_e": 0.0}}}, "net_bader_charge_e_per_nm2": {"lower Ta": 3.2, "upper W": -3.2}}, "structure": {"about": "The relaxed slab. Its first 8 atoms and its next 8 are perfect crystal, which the lower and the upper lead continue.", "cell_A": [[5.6065, 0.0, 0.0], [-1.8688, 5.2858, 0.0], [0.0, 0.0, 34.0]], "atoms_A": [["Ta", 0.0, 0.0, 8.888], ["Ta", -0.934, 2.643, 8.888], ["Ta", 2.803, 0.0, 8.888], ["Ta", 1.869, 2.643, 8.888], ["Ta", 0.934, 1.321, 6.5], ["Ta", 0.0, 3.964, 6.5], ["Ta", 3.738, 1.321, 6.5], ["Ta", 2.803, 3.964, 6.5], ["W", 2.803, 3.964, 24.901], ["W", 3.737, 1.322, 24.901], ["W", 0.0, 3.964, 24.901], ["W", 0.934, 1.322, 24.901], ["W", 1.868, 2.643, 27.103], ["W", 2.803, 0.0, 27.103], ["W", -0.935, 2.643, 27.103], ["W", 0.0, 0.0, 27.103], ["Ta", 0.934, 1.321, 16.052], ["Ta", 0.0, 3.964, 16.052], ["Ta", 3.738, 1.321, 16.052], ["Ta", 2.803, 3.964, 16.052], ["Ta", 1.869, 2.643, 13.658], ["Ta", 2.803, 0.0, 13.658], ["Ta", -0.934, 2.643, 13.658], ["Ta", 0.0, 0.0, 13.658], ["Ta", 2.803, 3.964, 11.261], ["Ta", 3.738, 1.321, 11.261], ["Ta", 0.0, 3.964, 11.261], ["Ta", 0.934, 1.321, 11.261], ["W", 1.869, 2.642, 18.317], ["W", 2.804, 0.0, 18.317], ["W", -0.934, 2.642, 18.317], ["W", 0.0, 0.0, 18.317], ["W", 0.934, 1.322, 20.499], ["W", 0.0, 3.965, 20.499], ["W", 3.737, 1.322, 20.499], ["W", 2.803, 3.965, 20.499], ["W", 0.0, 0.0, 22.694], ["W", -0.934, 2.643, 22.694], ["W", 2.803, 0.0, 22.694], ["W", 1.869, 2.643, 22.694]]}, "run_times": ["r²SCAN relaxation of a bulk crystal, in our DFT code, 2 runs (1 atoms): 5 s each on 8 vCPUs (AMD EPYC).", "r²SCAN relaxation of the bulk crystals on their common plane lattice, in our DFT code (1 atoms): 32 s on 16 vCPUs (Intel Xeon 6975P-C).", "search for the stack's forms with the learned potentials PET-MAD-XS and PET-MAD, 2 runs (40 atoms): 144 to 147 s each on 16 vCPUs (AMD EPYC).", "r²SCAN relaxation of the stack, in our DFT code (40 atoms): 201 s on 16 vCPUs (AMD EPYC).", "r²SCAN single point, in our DFT code, 3 runs (20 to 40 atoms): 845 to 1,157 s each on 16 vCPUs (AMD EPYC, Intel Xeon 6975P-C).", "r²SCAN relaxation of one of the parted halves, in our DFT code, 2 runs (20 atoms): 21 to 32 s each on 16 vCPUs (AMD EPYC).", "PBEsol relaxation of a bulk crystal, in our DFT code (1 atoms): 6 s on 16 vCPUs (Intel Xeon).", "PBEsol relaxation of a bulk crystal, in our DFT code (1 atoms): 4 s on 8 vCPUs (AMD EPYC).", "PBEsol single point, in our DFT code, 3 runs (20 to 40 atoms): 148 to 354 s each on 16 vCPUs (Intel Xeon, Intel Xeon 6975P-C).", "RPBE relaxation of a bulk crystal, in our DFT code (1 atoms): 7 s on 16 vCPUs (AMD EPYC).", "RPBE relaxation of a bulk crystal, in our DFT code (1 atoms): 5 s on 8 vCPUs (AMD EPYC).", "RPBE single point, in our DFT code, 3 runs (20 to 40 atoms): 161 to 407 s each on 16 vCPUs (Intel Xeon 6975P-C).", "r²SCAN transmission in our DFT code (76 atoms): 43 s on one H100.", "PBEsol transmission in our DFT code (76 atoms): 34 s on one H100.", "LAK transmission in our DFT code (76 atoms): 51 s on one H100.", "PBEsol+SOC transmission in our DFT code (76 atoms): 165 s on one H100."]}